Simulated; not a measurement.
{"formula": "YAuGe", "space_group": "P6_3mc", "property": "sound speeds, the Debye temperature, and rough estimates of the thermal conductivity", "method": {"name": "Christoffel's equation for sound, starting from the crystal as relaxed in LDA", "program": "dft", "run_in": "LDA", "by_quantity": ["Debye temperature, longitudinal speed of sound, transverse speed of sound: LDA, from the elastic constants"], "in_general": "The elastic constants, from strained cells in the ground state's own method, give the speeds and the Debye temperature. Cahill's model gives the conductivity of a glass, and Slack's formula a rough one for the crystal, with no scattering calculated and the anharmonicity guessed from Poisson's ratio. In our test on 51 measured crystals, with r²SCAN's elastic constants, Slack's was typically off by a factor of 2.6, either way. The ground state's own program gives the stresses. Our own scripts fit the elastic constants to them, and apply the published formulas."}, "values": {"longitudinal_sound_speed_of_a_polycrystal_in_km/s": 4.31, "shear_sound_speed_of_a_polycrystal_in_km/s": 2.35, "Debye_mean_of_the_sound_speeds_in_km/s": 2.62, "highest_sound_speed_in_any_direction_in_km/s": 4.52, "lowest_sound_speed_in_any_direction_in_km/s": 2.2, "acoustic_impedance_of_a_polycrystal_in_MRayl": 43.4, "Debye_temperature_from_the_elastic_constants_in_K": 289, "least_lattice_thermal_conductivity_at_300_K_by_Cahill's_model_in_W/(m_K)": 0.64, "lattice_thermal_conductivity_at_300_K_by_Slack's_formula_in_W/(m_K)": null}, "structure": {"cell": {"a": 4.375, "c": 7.144}, "sites": [["Y", "2a", 0, 0, 0], ["Au", "2b", "1/3", "2/3", 0.2112], ["Ge", "2b", "1/3", "2/3", 0.7927]], "relaxed_in": "LDA", "starting_structure": "a measured one from the Crystallography Open Database"}, "notes_on_the_results": {"notes": ["Sound, from the elastic constants by the DFT code's LDA: in a polycrystal 4.31 km/s lengthwise and 2.35 in shear, from a bulk modulus of 113 GPa, a shear modulus of 55.6 GPa and a density of 10.05 g/cm³. Its acoustic impedance is 43.4 MRayl.", "The three waves' speeds in km/s are 4.52, 2.58 and 2.20 along a; 3.75, 2.58 and 2.58 along c. Over all directions they range from 2.20 to 4.52.", "Debye temperature: 289 K, from a mean speed of 2.62 km/s, which is over the single crystal's directions and weights the slowest waves most.", "Cahill's model gives 0.64 W/(m K) at 300 K for the conductivity that its lattice would have as a glass, which is roughly the least that it could have.", "In LDA it is a metal, whose electrons carry and scatter heat, so Slack's estimate is left out."]}, "run_times": {"this_calculation": ["LDA relaxation in a fixed cell for the elastic constants, 4 runs (6 atoms, 2,560 k-points): from 13 s to 1.7 min (both of those: 4 steps) on 16 vCPUs, summing to 4.5 min."]}}